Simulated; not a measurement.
{"formula": "SrIn2Sn3", "space_group": "C2/c", "property": "Bader charges", "method": {"name": "r²SCAN, with Bader's analysis of the density", "program": "our DFT code", "known_error": "In our tests on over 100 crystals, our DFT code's and VASP's mean charges of an element differed by 0.01 e in the median, and by about 0.3 e at most, in perchlorates, where our DFT code's match a calculation with all the electrons."}, "notes": ["Sites are numbered by element in the order of the structure's list, and are given only where an element's atoms differ by 0.05 e or more.", "A Bader charge is not an oxidation state: in a salt it's usually smaller, and in an alloy it also counts how the atoms share the space.", "Our own script averages the atoms' charges, and gives any maximum of the density on a bond between two like atoms of a non-metal or metalloid to those atoms.", "Electrons between the atoms, as in an electride, count as an atom's unless the density has a maximum there.", "The values leave out spin–orbit coupling.", "The remaining notes are on the crystal's structure and ground state.", "r²SCAN puts grey tin, the reference for Sn, about 0.1 eV per atom too far below white tin, the metal (against the real difference in Mehl et al., arXiv:2010.07168). So a metal's formation energy can be about 0.1 eV too high for each Sn atom, as our fit to measured intermetallics also finds, with a wide scatter. That changes its energy above the hull only where elemental Sn is a competing phase."], "caution": "The crystal's structure or ground state is in some doubt; see the notes after the results.", "values": {"mean_charges_e": {"Sr": 1.32, "In": -0.12, "Sn": -0.36}, "charges_of_unlike_sites_e": {"Sn1": -0.21, "Sn2": -0.44}, "mean_basin_volumes_Å3": {"Sr": 20.1, "In": 28.4, "Sn": 31.3}}, "structure": {"cell": {"a": 7.147, "b": 10.571, "c": 9.044, "beta": 89.74}, "sites": [["Sr", "4e", 0, 0.1358, 0.25], ["In", "8f", 0.1526, 0.1594, 0.8877], ["Sn", "4e", 0, 0.5729, 0.25], ["Sn", "8f", 0.2192, 0.3943, 0.4418]], "relaxed_in": "r²SCAN", "starting_structure": "a calculated one from the Alexandria database"}, "ground_state": {"method": "r²SCAN", "program": "our DFT code", "energy_above_hull_meV_per_atom": 101, "magnetic_order": "none"}, "notes_on_the_results": {"notes": ["The remaining notes are on the crystal's structure and ground state.", "The crystal's relaxation moved far from the starting structure."]}, "run_times": {"this_property": ["Our DFT code, r²SCAN single point with Bader charges (12 atoms, 288 k-points): 22 s on 16 vCPUs (AMD EPYC)."]}}